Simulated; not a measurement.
{"formula": "PdPt2B", "space_group": "Pnma", "property": "relaxed structure and formation energy", "method": {"name": "r²SCAN", "program": "our DFT code", "known_error": "On alloys and other crystals with few anions or none in our tests, it missed measured formation enthalpies by 0.05 eV per atom and volumes by 1.5% on average. Its competing phases and elements may have used any of our builds. Put on one zero, their energies agreed within 0.13 meV per atom in nine of ten, but about one magnetic run in fifty ended in another state."}, "notes": ["A learned potential took the relaxation's first steps, and DFT finished it. No distortion of lower symmetry was looked for, except any that an order of spins or orbitals brings, so the crystal may be unstable against one.", "The values with spin–orbit coupling rest on a further run, with no atom moved. All the others leave it out. In our tests on six compounds, our DFT code and VASP differed by 0.01 eV per atom on average in the coupling's effect on the formation energy.", "The hull is built from a list of measured and predicted phases of these elements, in the same method. Most of those were relaxed by a learned potential and then loosely by DFT, which in a few left the potential's cell as it was.", "In our tests the cohesive energies of 22 transition metals missed by 0.4 eV per atom on average, and a compound carries its elements' errors in proportion.", "The states at the Fermi level are averaged over about 0.1 eV.", "The formation energy is relative to fcc Pd (ferromagnetic in r²SCAN, unlike the real metal; the moments lower that metal by about 10 meV per Pd atom), fcc Pt and α-rhombohedral B."], "values": {"formation_energy_eV_per_atom": -0.246, "energy_above_hull_meV_per_atom": 5, "cohesive_energy_eV_per_atom": 5.66, "band_gap_eV": 0.0, "states_at_fermi_level_per_eV_per_atom": 0.4, "unenhanced_sommerfeld_coefficient_mJ_per_K2_per_mol_of_atoms": 0.94, "density_g_per_cm3": 15.97, "volume_Å3_per_atom": 13.19, "magnetic_order": "none", "formation_energy_with_spin_orbit_eV_per_atom": -0.223, "band_gap_with_spin_orbit_eV": 0.0, "states_at_fermi_level_with_spin_orbit_per_eV_per_atom": 0.43, "dimensions_of_bonding": 3, "is_polar": false, "nearest_neighbours_Å": {"Pd–B": 2.11, "Pt–B": 2.12}, "neighbours": {"Pd": "2 B at 2.11 and 2.44 Å (144° apart), 2 Pd at 2.86 Å and 10 Pt at 2.86 to 3.01 Å [1 more B at 2.92 Å]", "Pt": "2 B at 2.12 and 2.16 Å (95° apart), 6 Pt at 2.76 to 2.96 Å and 5 Pd at 2.86 to 3.01 Å", "B": "2 Pd at 2.11 and 2.44 Å and 4 Pt (2 at 2.12 and 2 at 2.16 Å) [BPd₂Pt₄ trigonal prism]"}, "lowest_mixture_of_other_formulas": [{"formula": "Pt3B", "space_group": "P222_1", "share_of_atoms": 0.5, "formation_energy_eV_per_atom": -0.238, "structure_is_by_analogy": true}, {"formula": "Pd3PtB", "space_group": "Immm", "share_of_atoms": 0.312, "formation_energy_eV_per_atom": -0.235, "structure_is_from": "Alexandria"}, {"formula": "PdPtB", "space_group": "Pmn2_1", "share_of_atoms": 0.188, "formation_energy_eV_per_atom": -0.314, "structure_is_from": "Alexandria"}], "energy_above_that_mixture_meV_per_atom": 5}, "structure": {"cell": {"a": 5.565, "b": 7.898, "c": 4.802}, "sites": [["Pd", "4c", 0.0329, 0.25, 0.1826], ["Pt", "8d", 0.1812, 0.0715, 0.6929], ["B", "4c", 0.4001, 0.25, 0.9048]], "relaxed_in": "r²SCAN", "before_relaxation": {"source": "a calculated one from the Open Quantum Materials Database", "space_group": "Pnma", "cell": {"a": 5.572, "b": 7.913, "c": 4.859}, "sites": [["Pd", "4c", 0.0362, 0.25, 0.1738], ["Pt", "8d", 0.1804, 0.0713, 0.6883], ["B", "4c", 0.3967, 0.25, 0.912]]}}, "notes_on_the_results": {"notes": ["Another structure of this formula, one built by analogy with a form of Pt₂CuB, in space group Cmcm, lies 1 meV per atom above the crystal, which counts as a tie, and has nearly the same volume.", "The relaxed crystal is itself among the listed phases, one from OQMD.", "No lower state came from starting with parallel or opposed spins."]}, "run_times": {"relaxation_and_ground_state": ["The learned potential PET-MAD, first guess at the structure, which DFT may not use (16 atoms): 18 s on 4 vCPUs (AMD EPYC).", "Our DFT code, r²SCAN single point, 3 runs (16 atoms): from 29 s (180 k-points, light settings) to 41 s (54 k-points, spin-polarised) on 4 vCPUs (Intel Xeon), summing to 1.7 min.", "Our DFT code, r²SCAN single point, 9 runs: from 11 s (16 atoms, 180 k-points, spin-polarised, light settings) to 59 s (32 atoms, 96 k-points, spin-polarised, light settings) on 16 vCPUs (Intel Xeon), summing to 4.0 min.", "Our DFT code, r²SCAN relaxation (16 atoms, 180 k-points, 7 steps): 25 s on 16 vCPUs (Intel Xeon).", "Our DFT code, r²SCAN single point with band energies (16 atoms, 224 k-points, bands at 205 k-points): 35 s on 16 vCPUs (Intel Xeon).", "Our DFT code, r²SCAN single point with density of states (16 atoms, 108 k-points, 864-point k-mesh for the density of states): 22 s on 16 vCPUs (Intel Xeon).", "Our DFT code, r²SCAN+SOC single point with density of states (16 atoms, 108 k-points, 864-point k-mesh for the density of states): 82 s on 16 vCPUs (Intel Xeon).", "Together these used 1.9 vCPU-hours."]}}